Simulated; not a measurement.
{"formula": "Cs2ScTe3O12", "space_group": "R-3m", "property": "orbital make-up of the electronic states", "method": {"name": "r²SCAN, with Löwdin's projections of the states", "program": "our DFT code", "known_error": "In our tests on 61 crystals, our DFT code and VASP agreed within 0.05 eV on a centre and 1 point on a share nine times in ten, but another choice of orbitals often changes a share by 10 to 60% of itself, and typically moves a centre by 0.1 eV, or by 0.3 for an early metal's d and 0.7 for a metal's p."}, "notes": ["Our DFT code projects the states on free atoms' orbitals, made orthogonal by Löwdin's method, and our own script averages over energy, so counts and shares are approximate.", "A shell's centre is the mean energy of the middle 80% of its filled states, over all its element's atoms, and its marks are the means around their 10% and 90% points. Its count includes its share of the bonds, so a formally empty shell has one too.", "What a shell has below the lowest energy that is counted, as in the 2s bands of N, O and F, is left out, so its count can be short.", "Energies are from the Fermi level, and states are counted down to −12 eV, or −17 for Cs 5p and Te 5s. A shell may have gaps between its marks, so its centre is a mean and needn't be a level. Weight in a distant band can pull a mark far out, and the centre too.", "Densities of states are of both spins, and are converged to about 5%, except beside narrow peaks and in dips. Those at the Fermi level are averaged over about 0.1 eV, so beside a steep edge they take in its tail.", "The empty d shell of Cs isn't projected on, though those of Ca, Sr and Ba are. So the other atoms' figures take in part of that weight, and can read up to about a fifth higher than they would beside one of those three.", "The rest of the states lies in shells that aren't named, such as most elements' outer s, or in no orbital, as between the atoms. Most metals' empty p shells aren't projected on, so their neighbours' counts and shares take in part of that weight.", "The d shell of Sc is wide enough to take in part of the neighbours' states, so its weight in the filled states and at the Fermi level can be too high.", "These states are calculated without spin–orbit coupling, which would split Cs 5p and Te 5p.", "The remaining notes are on the crystal's structure and ground state.", "Without a U, r²SCAN can turn an insulating oxide or halide with moments into a metal.", "r²SCAN can give a metal moments that are too large, or that the real one lacks, and can choose the wrong order."], "caution": "The crystal's structure or ground state is in some doubt; see the notes after the results.", "values": {"filled_shells": {"Cs 5p": {"electrons_per_atom": 6.0, "centre_eV": -5.67, "lower_mark_eV": -5.9, "upper_mark_eV": -4.6}, "Sc 3d": {"electrons_per_atom": 1.2, "centre_eV": -2.54, "lower_mark_eV": -5.6, "upper_mark_eV": -0.7}, "Te 5s": {"electrons_per_atom": 0.6, "centre_eV": -9.57, "lower_mark_eV": -10.8, "upper_mark_eV": -6.1}, "Te 5p": {"electrons_per_atom": 1.2, "centre_eV": -5.53, "lower_mark_eV": -8.3, "upper_mark_eV": -3.3}, "O 2p": {"electrons_per_atom": 5.0, "centre_eV": -2.19, "lower_mark_eV": -6.0, "upper_mark_eV": -0.5}}, "states_at_the_fermi_level_per_eV_per_atom": 0.32, "mean_states_per_eV_per_atom_in_ranges_from_the_fermi_level": {"−1.5 to 0 eV": 0.95, "−0.3 to 0 eV": 0.58, "0 to 0.3 eV": 0.19, "0 to 1.5 eV": 0.037}, "shares_at_the_fermi_level_percent": {"O 2p": 97, "Sc 3d": 1, "the rest": 1}, "states_at_the_fermi_level_per_eV_per_atom_of_its_element": {"Sc 3d": 0.054, "Te 5s": 0.001, "Te 5p": 0.008, "O 2p": 0.46}}, "structure": {"cell": {"a": 7.289, "c": 18.091}, "sites": [["Cs", "6c", 0, 0, 0.3738], ["Sc", "3a", 0, 0, 0], ["Te", "9d", 0.5, 0, 0.5], ["O", "18h", 0.1306, 0.8694, 0.1871], ["O", "18h", 0.1352, 0.8648, 0.9338]], "relaxed_in": "r²SCAN", "starting_structure": "a calculated one from the Alexandria database"}, "ground_state": {"method": "r²SCAN", "program": "our DFT code", "energy_above_hull_meV_per_atom": 0, "magnetic_order": "ferromagnetic", "kind_of_order_is_decided_in_this_method": false}, "notes_on_the_results": {"notes": ["Within 1.5 eV of the Fermi level the density of states, per eV and atom and averaged over about 0.1 eV, is highest (1.12) at −0.60 eV. Within 1.5 eV of the Fermi level it is lowest (0.000) at +1.35 eV.", "The remaining notes are on the crystal's structure and ground state.", "The magnetic order is undecided, since the lowest states are too close to rank with confidence.", "The ground state's Fermi level lies about 0.2 eV below a gap of about 2.3 eV, with 1 hole between them for every 18 atoms."]}, "run_times": {"this_property": ["Our DFT code, r²SCAN single point with density of states (18 atoms, 6×6×6 k-mesh, 11×11×11 k-mesh for the density of states, spin-polarised): 1.9 min on 16 vCPUs (Intel Xeon)."]}}